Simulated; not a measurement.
{"formula": "SrHfPt", "space_group": "P4/nmm", "property": "surface energy and work function", "of": {"face": "(1 0 2)", "termination": "Pt, with Sr at 0.35 Å and Hf at 1.02 Å beneath it as cut"}, "method": {"name": "r²SCAN on a slab", "program": "dft", "known_error": "In our r²SCAN tests, work functions were 0.2 eV too low on average and up to 0.7 (37 faces of 16 crystals), and five elements' mean surface energies within 21% of measurement; compounds' are untested."}, "notes": ["The surface stress is rough: in our test on one face of a metal, it went from 0.8 to 1.9 N/m with the mesh and the thickness.", "The cut isn't flat, but goes round some atoms.", "The slab is bare and stoichiometric. A learned potential (PET-OMat) chose its cut and starting positions, from which r²SCAN relaxed it. A reconstruction may have been missed, and no other thickness was tried.", "The values leave out spin–orbit coupling."], "values": {"surface_energy_J_per_m2": 1.05, "work_function_eV": 2.89, "tensile_surface_stress_averaged_over_directions_N_per_m": 0.4, "outer_atoms_move_out_from_slab_middle_A": {"Pt": -0.29}}, "structure": {"origin_choice": 2, "cell": {"a": 4.691, "c": 7.403}, "sites": [["Sr", "2c", 0.25, 0.25, 0.365], ["Hf", "2a", 0.75, 0.25, 0], ["Pt", "2c", 0.25, 0.25, 0.825]], "relaxed_in": "r²SCAN", "starting_structure": "a calculated one from the Alexandria database", "slab": {"atoms": 30, "thickness_A": 14.5, "surface_cell": {"a": 4.69, "b": 11.95, "gamma": 90.0}}}, "ground_state": {"method": "r²SCAN", "program": "dft", "energy_above_hull_meV_per_atom": 24, "magnetic_order": "none"}, "notes_on_the_results": {"notes": ["The cut breaks 14.3 Sr–Pt (3.41 to 3.60 Å), 10.7 Sr–Sr (3.87 Å), 3.6 Hf–Hf (3.32 Å), 3.6 Hf–Pt (2.68 Å) and 3.6 Sr–Hf (3.58 Å) bonds per nm², for the two new faces together.", "Another cut of this face gives 1.08 J/m²."]}, "run_times": {"this_property": ["The learned potential PET-OMat, first guess at the structure, which DFT may not use (6 atoms): 7 s on 4 vCPUs (Intel Xeon).", "The learned potential PET-OMat, screening and relaxations of candidate slabs, 3 runs (at most 112 atoms): from 38 s (1 face) to 2.3 min (12 faces) on 16 vCPUs, summing to 4.1 min.", "r²SCAN relaxation in a fixed cell, 5 runs (cell with vacuum): from 13 s (12 atoms, 64 k-points, 4 steps) to 2.5 min (30 atoms, 24 k-points, 6 steps) on 16 vCPUs, summing to 7.1 min.", "r²SCAN single point, 4 runs: from 33 s (6 atoms, 1,296 k-points) to 2.5 min (6 atoms, 1,440 k-points) on 4 vCPUs (Intel Xeon), summing to 5.9 min.", "r²SCAN single point, 4 runs (30 atoms, cell with vacuum): from 40 s (60 k-points) to 57 s (48 k-points) on 16 vCPUs (AMD EPYC), summing to 3.5 min.", "Together these used 4.3 vCPU-hours.", "These runs were for 5 cuts of its faces together."]}}